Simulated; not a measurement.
{"formula": "CuCrO2", "space_group": "C2/m", "property": "magnetic ordering temperature, exchange couplings and magnons", "method": {"name": "r²SCAN+U (U = 1 eV on Cr) fit to collinear orders' energies, with a classical Monte Carlo", "program": "The DFT code and UppASD 6.0.2", "known_error": "On oxides and fluorides with a U it was mostly too low, and came within a quarter of the measured ordering temperature for 7 of 9 in our first test but only 1 of 11 in a second, where it gave 0.1 to 2 times the measured one, and it was far too high for a ferromagnetic iodide."}, "notes": ["These values belong to the calculated collinear order, which may well not be the real one, and another order would have others.", "The couplings are from the energies of collinear orders, with the relaxed crystal held. 32 runs were made, in cells of up to 16 atoms. The k-meshes have 56 to 128 points.", "The Curie–Weiss temperature is much rougher than an ordering temperature, and can have the wrong sign where couplings compete.", "A coupling's neighbours are the number of such pairs that an atom of its first site has, on average.", "With the same couplings, quantum spins S would have mean-field and Curie–Weiss temperatures (S + 1)/S times as large as these classical ones.", "With a U the couplings and magnons may still be too strong. Classical spins order too low, which can hide that in the temperature.", "The remaining notes are on the crystal's structure and ground state.", "In our tests on oxides, the gap in r²SCAN with a U missed measured ones by 0.5 eV on average, and was about as often too wide as too narrow.", "r²SCAN+U can choose the wrong magnetic order, or give one to a crystal that really has none."], "caution": "Some of these results are doubtful; see the notes after them.", "structure": {"cell": {"a": 5.118, "b": 2.989, "c": 5.939, "beta": 106.38}, "sites": [["Cu", "2a", 0, 0, 0], ["Cr", "2d", 0, 0.5, 0.5], ["O", "4i", 0.1065, 0, 0.3223]], "relaxed_in": "r²SCAN+U (U = 1 eV on Cr)", "starting_structure": "a calculated one from the Open Quantum Materials Database"}, "values": {"neel_temperature_K": 10, "mean_field_temperature_K": 34, "curie_weiss_temperature_K": -43, "model_keeps_the_order": null, "magnon_bandwidth_meV": null, "mean_spins_with_what_they_induce_μB": {"Cr": 3.0}, "chief_couplings": [{"pair": "Cr–Cr", "distance_Å": 2.96, "neighbours": 4, "spins": "opposed", "J_meV": -2.42}, {"pair": "Cr–Cr", "distance_Å": 2.99, "neighbours": 2, "spins": "parallel", "J_meV": 0.35}, {"pair": "Cr–Cr", "distance_Å": 5.12, "neighbours": 2, "spins": "parallel", "J_meV": 0.12}, {"pair": "Cr–Cr", "distance_Å": 5.16, "neighbours": 4, "spins": "opposed", "J_meV": 0.12}, {"pair": "Cr–Cr", "distance_Å": 5.93, "neighbours": 4, "spins": "parallel", "J_meV": -0.24}, {"pair": "Cr–Cr", "distance_Å": 5.93, "neighbours": 2, "spins": "parallel", "J_meV": 0.03}, {"pair": "Cr–Cr", "distance_Å": 5.98, "neighbours": 2, "spins": "parallel", "J_meV": -0.25}, {"pair": "Cr–Cr", "distance_Å": 6.65, "neighbours": 2, "spins": "parallel", "J_meV": -0.05}, {"pair": "Cr–Cr", "distance_Å": 6.65, "neighbours": 4, "spins": "parallel", "J_meV": -0.03}, {"pair": "Cr–Cr", "distance_Å": 7.25, "neighbours": 4, "spins": "opposed", "J_meV": -0.1}, {"pair": "Cr–Cr", "distance_Å": 7.3, "neighbours": 4, "spins": "parallel", "J_meV": -0.11}, {"pair": "Cr–Cr", "distance_Å": 7.3, "neighbours": 4, "spins": "opposed", "J_meV": -0.09}]}, "measured": ["The measured magnetic order of its Cr atoms is antiferromagnetic, in a proper screw, k = (0.3298, 0.3298, 0), at 5 K, by neutron diffraction, on a single crystal (Frontzek et al., arXiv:1109.1747, 2011).", "The measured Néel temperature of its Cr atoms is 24.2 K, with order between the layers only below 23.6 K, from the magnetic susceptibility, on a single crystal (Frontzek et al., arXiv:1109.1747, 2011).", "The measured Weiss temperature is −211 K (quoted by Baenitz et al., arXiv:2109.02582, 2021).", "A real order can be non-collinear, or repeat over a longer distance than any of the few arrangements that are calculated.", "A measured Weiss temperature is the intercept of a fit, and depends on the range that is fitted and on the crystal field as well as on the exchange.", "Measured on CuCrO2 (R-3m): Curie-Weiss temperature -199 K.", "Measured on CuCrO2 (R-3m): Curie-Weiss temperature -211 K (for Cr).", "Measured on CuCrO2 (R-3m): Néel temperature 24.2 K.", "Measured on CuCrO2 (delafossite, R-3m): Néel temperature 24 K (polycrystal, magnetic susceptibility)."], "ground_state": {"method": "r²SCAN+U", "program": "dft", "energy_above_hull_meV_per_atom": 0, "magnetic_order": "antiferromagnetic"}, "notes_on_the_results": {"notes": ["They are fitted to E = −Σ J e·e over pairs of unit vectors, so a positive J favours parallel spins. There are 13 couplings, out to 7.3 Å, which take in those of longer bonds. Of the couplings, 1 is too small to tell from none, and taken as none. The fit misses the energies by 0.04 meV per spin, where those energies span 10.0 meV per spin.", "All of one atom's couplings add up to: Cr +8.86 meV. In such a sum each counts as positive where it favours this order. In the model, parallel spins lie 10.0 meV per spin above this order, with the structure held.", "Cooled in UppASD, the model ends in a spiral or canted state, 0.03 meV per spin below this order. That gain is 0.7% of the cooled state's energy. In that state the Cr–Cr pairs at 2.96 Å that are opposed in this order have a mean cosine of −0.94, and the Cr–Cr pairs at 5.98 Å that are parallel in this order have a mean cosine of +0.25. The gain is under twice what the fit misses its own energies by, so it doesn't show which state is really lower.", "In a classical Monte Carlo (UppASD) the cooled state orders at 10 K, against 34 K in mean field. That state isn't the collinear order that was calculated, but is nearly level with it and has no net moment either, so its temperatures are taken for the crystal's.", "The remaining notes are on the crystal's structure and ground state.", "The crystal's structure is within 0.1 Å of space group R-3m."]}, "run_times": {"this_property": ["r²SCAN+U single point, 22 runs (spin-polarised): from 17 s (8 atoms, 100 k-points) to 42 s (16 atoms, 60 k-points) on 4 vCPUs (Intel Xeon), summing to 10 min.", "r²SCAN+U single point, 10 runs (16 atoms, spin-polarised): from 4 s (56 k-points) to 9 s (60 k-points) on 16 vCPUs (AMD EPYC), summing to 65 s.", "UppASD, classical Heisenberg Monte Carlo temperature scan with the model's ground state (2 spins and 38 couplings per cell, supercells of some thousands of spins): 3.4 min on 16 vCPUs (AMD EPYC).", "Together these used 1.9 vCPU-hours."]}}